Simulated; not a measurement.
{"formula": "Cu4Ga3AlSe8", "space_group": "P1", "property": "electric field gradients and quadrupole couplings", "method": {"name": "r²SCAN", "program": "dft", "known_error": "In our tests on 74 crystals, 83 quadrupole couplings of various elements lay typically 10% from the measured ones, and within 25% four times in five, though small ones can be far off."}, "notes": ["The gradients are for atoms at rest. Vzz is the tensor's principal value of largest size. A coupling is the size of eQVzz/h, for the isotope's tabulated quadrupole moment Q (Stone, IAEA, INDC(NDS)-0833, 2021). A site's number counts its element's sites in the structure's order.", "The remaining notes are on the crystal's structure and ground state.", "r²SCAN puts Cu's and Ag's filled d levels too high, so such a compound's gap is typically 0.6 to 1.1 eV too narrow, and can close."], "caution": "Some of these results are doubtful; see the notes after them.", "structure": {"cell": {"a": 5.605, "b": 6.813, "c": 10.452, "alpha": 89.42, "beta": 74.45, "gamma": 65.71}, "sites": [["Cu", "1a", 0, 0, 0], ["Cu", "1a", 0.1232, 0.1251, 0.6245], ["Cu", "1a", 0.4986, 0.4992, 0.4999], ["Cu", "1a", 0.6257, 0.624, 0.1252], ["Ga", "1a", 0.3736, 0.3749, 0.8749], ["Ga", "1a", 0.7487, 0.7499, 0.7501], ["Ga", "1a", 0.8751, 0.8743, 0.3748], ["Al", "1a", 0.2499, 0.2493, 0.2497], ["Se", "1a", 0.0655, 0.812, 0.5624], ["Se", "1a", 0.1893, 0.9377, 0.1865], ["Se", "1a", 0.3076, 0.0626, 0.812], ["Se", "1a", 0.435, 0.1882, 0.4369], ["Se", "1a", 0.5621, 0.3117, 0.0637], ["Se", "1a", 0.688, 0.4356, 0.6857], ["Se", "1a", 0.8131, 0.5594, 0.3124], ["Se", "1a", 0.9346, 0.6895, 0.9395]], "relaxed_in": "r²SCAN", "starting_structure": "a guess, made by putting other elements into another crystal's structure, and relaxing or resizing it with learned potentials"}, "values": {"sites": {"Cu1": {"Vzz_1e21_V_per_m2": 0.7, "asymmetry": 0.05, "Vzz_axis": "at 60° to its shortest bond (to Se)", "isotope": "63Cu", "quadrupole_coupling_size_MHz": 3.71, "highest_NQR_line_MHz": 1.86}, "Cu2": {"Vzz_1e21_V_per_m2": 0.75, "asymmetry": 0.19, "Vzz_axis": "at 54° to its shortest bond (to Se)", "isotope": "63Cu", "quadrupole_coupling_size_MHz": 4.01, "highest_NQR_line_MHz": 2.02}, "Cu3": {"Vzz_1e21_V_per_m2": 0.71, "asymmetry": 0.04, "Vzz_axis": "at 60° to its shortest bond (to Se)", "isotope": "63Cu", "quadrupole_coupling_size_MHz": 3.8, "highest_NQR_line_MHz": 1.9}, "Cu4": {"Vzz_1e21_V_per_m2": 0.71, "asymmetry": 0.2, "Vzz_axis": "at 58° to its shortest bond (to Se)", "isotope": "63Cu", "quadrupole_coupling_size_MHz": 3.75, "highest_NQR_line_MHz": 1.89}, "Ga1": {"Vzz_1e21_V_per_m2": 0.32, "asymmetry": 0.95, "isotope": "69Ga", "quadrupole_coupling_size_MHz": 1.31, "highest_NQR_line_MHz": 0.748}, "Ga2": {"Vzz_1e21_V_per_m2": -0.23, "asymmetry": 0.25, "isotope": "69Ga", "quadrupole_coupling_size_MHz": 0.941, "highest_NQR_line_MHz": 0.475}, "Ga3": {"Vzz_1e21_V_per_m2": -0.45, "asymmetry": 0.54, "isotope": "69Ga", "quadrupole_coupling_size_MHz": 1.85, "highest_NQR_line_MHz": 0.966}, "Al": {"Vzz_1e21_V_per_m2": -0.105, "asymmetry": 0.2, "isotope": "27Al", "quadrupole_coupling_size_MHz": 0.371, "highest_NQR_line_MHz": 0.111}, "Se1": {"Vzz_1e21_V_per_m2": -17.3, "asymmetry": 0.76}, "Se2": {"Vzz_1e21_V_per_m2": 14.0, "asymmetry": 0.94}, "Se3": {"Vzz_1e21_V_per_m2": -17.3, "asymmetry": 0.75}, "Se4": {"Vzz_1e21_V_per_m2": 14.0, "asymmetry": 0.94}, "Se5": {"Vzz_1e21_V_per_m2": 13.9, "asymmetry": 0.96}, "Se6": {"Vzz_1e21_V_per_m2": -17.3, "asymmetry": 0.75}, "Se7": {"Vzz_1e21_V_per_m2": 14.0, "asymmetry": 0.94}, "Se8": {"Vzz_1e21_V_per_m2": -17.3, "asymmetry": 0.75}}}, "ground_state": {"method": "r²SCAN", "program": "dft", "energy_above_hull_meV_per_atom": 1, "magnetic_order": "none"}, "notes_on_the_results": {"notes": ["By Löwdin's projections, Cu2's d orbitals hold 9.83 electrons, and dxy + dx²−y² − (dxz + dyz)/2 − dz² is +0.01, with z along the axis of Vzz; Cu3's d orbitals hold 9.84 electrons, and dxy + dx²−y² − (dxz + dyz)/2 − dz² is 0.00, with z along the axis of Vzz; Cu4's d orbitals hold 9.84 electrons, and dxy + dx²−y² − (dxz + dyz)/2 − dz² is +0.01, with z along the axis of Vzz. These counts move charge from anions to cations, so they compare only between sites with like neighbours, and to about 0.03 electron. A positive imbalance makes Vzz more positive, but uneven p orbitals, which aren't counted, often outweigh it.", "Where the asymmetry is near 1, Vzz's sign and axis say little."]}, "run_times": {"this_property": ["r²SCAN single point with electric field gradients (16 atoms, 126 k-points): 27 s on 16 vCPUs (AMD EPYC).", "r²SCAN single point (16 atoms, 126 k-points): 46 s on 16 vCPUs (AMD EPYC).", "Together these used 19 vCPU-minutes."]}}